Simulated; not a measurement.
{"subject": "Segregation of Sn to the coincidence interface of Cu(111) with Ta-terminated WC-type TaN(0001)", "series": ["Guests at the coincidence interface of Cu(111) with Ta-terminated WC-type TaN(0001), in which the guest changes", "Sn at the interfaces of Cu (fcc), in which the other material or the faces that meet changes"], "method": "Plane-wave PAW r²SCAN, at a cutoff of 510 eV, with no spin–orbit coupling, zero-point energy or entropy. The periodic cell has 147 sites and one guest for every 0.66 nm² of the interface, 8.8 Å from its images. Its size is fixed, and its second interface, whose atoms are held, is 14.7 Å away across the Cu. The learned potential PET-MAD proposed forms at the interface from 19 starts. r²SCAN relaxed 6 of those forms, mostly the likeliest to be lowest. The perfect crystal, in a cell of 108 sites, was searched likewise. The starts had the guest both on sites and in holes, and an atom that it replaces goes to the perfect crystal. A guest beside a vacancy wasn't tried, and a large one may lie lower there. Nor was it tried on the sites of the TaN or inside that, where it may lie lower. Relaxations ran to 0.015 eV/Å, looser than the program's default, on 6 k-points with a Gaussian smearing of 0.25 eV. Each energy is a single point on 33 k-points, at a smearing of 0.15 eV, with a search for lower electronic states, extrapolated to no smearing. In those the program solves a few k-points and interpolates to the rest, which isn't its default, and the search's trials take a coarser mesh. The other cells' meshes are about as dense. The other methods are such single points on r²SCAN's lowest structures, scaled to their own volume of Cu: PBEsol (480 eV, lengths × 0.9964) and RPBE (480 eV, lengths × 1.0269). Neighbours are an element's atoms up to 1.25 times as far as its nearest. A segregation energy is a form's energy less that of the guest's lowest form in the perfect crystal, so a negative one means that the interface binds it. Whether the guest would dissolve or precipitate isn't tested.", "known_errors": "In our tests on 6 cases at interfaces, twice the area moved the lowest segregation energy by 0.04 eV on average (8% of the mean size, and at most 0.11 eV), and the change in the work of separation by 0.07 eV on average (8% of the mean size, and at most 0.18 eV). Harder searches on other potentials found a form over 0.05 eV lower, in the bulk or at the interface, in none of 20 random cases, and on the faces in 4 of 20. None of those tests had a compound wire or SiO2. ", "lab_check": "Too few measurements could be compared to pass or fail our segregation energies at interfaces. Against the only one, a loosely measured enthalpy at Al's interface with Al₂O₃, r²SCAN bound the guest too weakly, by 57% of the measured size.", "clean_interface": {"method": "r²SCAN", "surface_cells_of_wire_and_partner": [4, 3], "angle_between_their_shortest_lattice_vectors_deg": 30.0, "wire_strain_percent": 0, "partner_principal_strains_percent": [-0.6, -0.6], "wire_thickness_A": 14.7, "partner_thickness_A": 11.0, "wire_atoms_in_a_full_layer": 12, "wire_atoms_added_at_the_interface": 0, "wires_outer_layers": [{"atoms": 12, "spacing_from_the_partners_first_layer_A": 2.31}], "pairs_across_the_interface": {"Cu-N": {"shortest_A": 3.84}, "Cu-Ta": {"shortest_A": 2.54, "within_3.62_A": {"pairs_per_nm2": 54.2, "mean_A": 2.9}}}, "work_of_separation_J_m2": 3.86, "work_of_parting_one_layer_within_the_wire_J_m2": 3.1, "found_by": "learned potentials' searches over translations and the number of the wire's atoms, with the lowest forms relaxed in r²SCAN. The orientation and termination were chosen, and the interface was kept sharp."}, "in_the_perfect_crystal": [{"form": "in place of Cu", "r²SCAN": {"site_without_the_guest": {"neighbours": "12 Cu at a mean 2.53 Å", "Voronoi_volume_A3": 11.4}, "guest_to_neighbours_A": {"Cu": [2.62, 2.62, 2.62, 2.62, 2.62, 2.62, 2.62, 2.62, 2.62, 2.62, 2.62, 2.62]}, "guest_Voronoi_volume_A3": 12.7, "largest_move_of_the_host_A": 0.09, "guest_Bader_charge_e": 0.35}}], "at_the_interface": [{"form": "in place of Cu, 1.1 Å from the plane", "such_places_per_nm2": 4.52, "r²SCAN": {"site_without_the_guest": {"neighbours": "9 Cu at a mean 2.54 Å and 3 Ta at a mean 2.82 Å", "Voronoi_volume_A3": 12.3}, "guest_to_neighbours_A": {"Cu": [2.48, 2.48, 2.48, 2.62, 2.62, 2.63, 2.73, 2.73, 2.73], "Ta": [2.91, 2.92, 2.93]}, "guest_Voronoi_volume_A3": 13.5, "largest_move_of_the_host_A": 0.16, "guest_Bader_charge_e": 0.03, "segregation_energy_eV": -0.1}}, {"form": "in place of Cu, 3.2 Å from the plane", "such_places_per_nm2": 13.55, "r²SCAN": {"site_without_the_guest": {"neighbours": "12 Cu at a mean 2.53 Å", "Voronoi_volume_A3": 11.5}, "guest_to_neighbours_A": {"Cu": [2.56, 2.58, 2.6, 2.6, 2.61, 2.61, 2.62, 2.64, 2.64, 2.65, 2.66, 2.7]}, "guest_Voronoi_volume_A3": 12.7, "largest_move_of_the_host_A": 0.15, "guest_Bader_charge_e": 0.33, "segregation_energy_eV": -0.1}}, {"form": "in place of Cu, 1.2 Å from the plane (the roomiest site)", "such_places_per_nm2": 13.55, "r²SCAN": {"site_without_the_guest": {"neighbours": "9 Cu at a mean 2.54 Å and 3 Ta at a mean 2.93 Å", "Voronoi_volume_A3": 12.6}, "guest_to_neighbours_A": {"Cu": [2.46, 2.54, 2.63, 2.64, 2.64, 2.66, 2.66, 2.69, 2.73], "Ta": [2.71, 3.11, 3.13]}, "guest_Voronoi_volume_A3": 13.9, "largest_move_of_the_host_A": 0.22, "guest_Bader_charge_e": 0.07, "segregation_energy_eV": -0.08}}, {"form": "in place of Cu, 3.2 Å from the plane (the tightest site)", "such_places_per_nm2": 4.52, "r²SCAN": {"site_without_the_guest": {"neighbours": "12 Cu at a mean 2.53 Å", "Voronoi_volume_A3": 11.5}, "guest_to_neighbours_A": {"Cu": [2.57, 2.57, 2.57, 2.63, 2.63, 2.63, 2.63, 2.64, 2.64, 2.64, 2.64, 2.64]}, "guest_Voronoi_volume_A3": 12.7, "largest_move_of_the_host_A": 0.13, "guest_Bader_charge_e": 0.34, "segregation_energy_eV": -0.05}}, {"form": "interstitial, 1.2 Å from the plane", "such_places_per_nm2": 4.52, "r²SCAN": {"nearest_site_of_the_clean_cell_A": 1.47, "guest_to_neighbours_A": {"Cu": [2.42, 2.42, 2.42, 2.62, 2.62, 2.62, 2.63, 2.63, 2.63], "Ta": [2.95, 2.96, 2.96]}, "guest_Voronoi_volume_A3": 12.9, "largest_move_of_the_host_A": 0.98, "guest_Bader_charge_e": 0.12, "segregation_energy_eV": 1.03}}, {"form": "near a site of Cu, whose atom it has pushed into a hole, 1.2 Å from the plane", "such_places_per_nm2": 13.55, "r²SCAN": {"site_without_the_guest": {"neighbours": "9 Cu at a mean 2.54 Å and 3 Ta at a mean 2.93 Å", "Voronoi_volume_A3": 12.6}, "guest_off_that_site_A": 0.83, "guest_to_neighbours_A": {"Cu": [2.41, 2.45, 2.47, 2.5, 2.51, 2.64, 2.7, 2.71, 2.94], "Ta": [2.81, 2.91, 3.41]}, "guest_Voronoi_volume_A3": 13.3, "largest_move_of_the_host_but_for_the_pushed_atom_A": 0.91, "guest_Bader_charge_e": 0.15, "segregation_energy_eV": 1.1}}], "lowest_form": {"segregation_energy_eV": {"r²SCAN": -0.1, "PBEsol": -0.07, "RPBE": -0.17}, "agreement": "The methods agree on the sign. In r²SCAN, PBEsol and RPBE the interface binds the guest. They span 0.10 eV, or 59% of the largest."}, "cohesion": {"method": "The cell is parted between its two materials by 13 Å of vacuum, with a dipole correction, and relaxed. The change in the work of separation is the guest's energy on the faces less that in its lowest form at the interface (Rice and Wang's measure), so a positive one strengthens it and a negative one embrittles it. This is ideal brittle parting, with no plasticity, and it matters only as far as the guest gathers there. r²SCAN relaxed 3 of the potential's forms on the faces. The two materials stay joined at the cell's second interface.", "lab_check": "This sort missed its lab check, of the sign of a guest's effect on adhesion. With the guest in the lowest form that counted on either face, r²SCAN (in some cases r²SCAN+rVV10) had the right sign in 12 of 13 cases where it lowers a measured adhesion, and in 6 of 11 where it raises one (3 of 11 before we found values on oxides' faces unsound, and stopped counting them). With the guest kept on the wire's face those were 9 of 13 and 9 of 11. Most of the measurements are loose, and a bare face can be far more reactive than a real one.", "doubts": ["Some of these results are doubtful; see the notes after them."], "with_the_guest_on_the_face_of_the_wire": {"form": "in place of Cu, 0.7 Å beyond the outermost plane of the face of Cu", "r²SCAN": {"site_without_the_guest": {"neighbours": "9 Cu at a mean 2.52 Å"}, "guest_off_that_site_A": 0.65, "guest_to_neighbours_A": {"Cu": [2.64, 2.64, 2.64, 2.64, 2.64, 2.64, 3.02, 3.03, 3.03]}, "largest_move_of_the_host_A": 0.06, "guest_Bader_charge_e": 0.22, "change_in_work_function_eV": -0.12, "segregation_energy_eV": -1.51}, "change_in_work_of_separation_eV_per_guest": {"r²SCAN": -1.41, "PBEsol": -1.37, "RPBE": -1.03}, "at_this_coverage": {"r²SCAN": {"J_m2": -0.34, "percent_of_the_clean_work": -8.8}}, "agreement": "The methods agree on the sign. In r²SCAN, PBEsol and RPBE it lowers the work of this parting, which isn't the easiest. They span 0.38 eV, or 27% of the largest."}, "with_the_guest_on_the_face_of_the_other_material": {"form": "added, 2.4 Å beyond the outermost plane of the face of TaN", "r²SCAN": {"guest_to_neighbours_A": {"Ta": [2.93, 2.93, 2.93]}, "largest_move_of_the_host_A": 0.02, "guest_Bader_charge_e": -0.18, "change_in_work_function_eV": -0.15, "segregation_energy_eV": -1.6}, "change_in_work_of_separation_eV_per_guest": {"r²SCAN": -1.5, "PBEsol": -1.23}, "at_this_coverage": {"r²SCAN": {"J_m2": -0.36, "percent_of_the_clean_work": -9.4}}}, "notes_on_the_results": {"doubts": ["In r²SCAN, on the faces, the cell without the guest is magnetic, which may be an artefact.", "The clean Cu parts more easily within itself, so this isn't where the joint would break, and its own atoms may also gain by staying on the other face."]}}, "structure": {"about": "The lowest form at the interface, relaxed in r²SCAN, in Å, from the guest outwards. The interface is normal to z.", "cell": [[7.585, 4.379, 0.0], [-7.585, 4.379, 0.0], [0.0, 0.0, 25.724]], "atoms": "Sn 0.00 0.00 0.00; Cu -1.27 2.13 -0.01; Cu -1.20 -2.17 -0.01; Cu 2.48 0.03 -0.02; Cu -1.32 0.72 -2.15; Cu 0.03 -1.51 -2.15; Cu 1.29 0.78 -2.15; Cu 1.37 2.36 0.05; Cu -2.73 -0.01 0.04; Cu 1.37 -2.36 0.06; Ta 0.82 -1.44 2.39; Ta 0.82 1.46 2.39; Ta -1.69 0.01 2.39; Cu -2.53 -1.46 -2.07; Cu 0.00 2.92 -2.07; Cu 2.53 -1.46 -2.07; Ta 3.39 0.01 2.37; Ta -1.72 -2.94 2.37; Ta -1.71 2.96 2.37; N 1.68 0.01 3.84; N -0.86 -1.46 3.84; N -0.86 1.48 3.84; Cu 3.86 -2.04 0.03; Cu 3.80 0.71 -2.07; Cu -0.01 1.46 -4.16; Cu 1.27 -0.72 -4.16; Cu -1.26 -0.74 -4.16; Cu -3.83 0.77 -2.05; Cu 3.90 2.06 0.03; Cu -5.06 0.00 0.07; Cu 5.06 0.00 0.08; Ta -4.24 -1.43 2.36; Ta -4.24 1.45 2.36; Cu 0.00 -2.94 -4.15; Cu 2.55 1.48 -4.15; Cu -2.55 1.47 -4.14; N 1.67 -2.91 3.84; N 1.67 2.93 3.84; N -3.38 0.01 3.83; Ta 0.83 -1.45 5.27; Ta 0.83 1.47 5.27; Ta -1.70 0.01 5.27; Cu -5.00 -1.45 -2.05; Cu 2.51 -2.92 -4.12; Cu -3.78 -0.71 -4.12; Cu 1.27 3.63 -4.12; Cu 3.79 -0.73 -4.13; Cu -2.53 -2.92 -4.13; Cu -1.27 3.65 -4.13; Cu 5.08 -1.44 -2.07; N 4.20 -1.46 3.84; N 4.20 1.47 3.84; Cu 0.00 0.00 -6.21; Ta 3.36 0.01 5.26; Ta -1.70 -2.91 5.26; Ta -1.70 2.93 5.26; Cu 6.30 0.73 -2.08; Cu -6.33 0.68 -2.05; Cu 1.26 -2.19 -6.20; Cu 1.26 2.19 -6.20; Cu 2.53 0.01 -6.20; Cu -2.53 0.01 -6.20; Cu -1.27 -2.19 -6.20; Cu -1.28 2.19 -6.20; Ta -4.23 -1.45 5.26; Ta -4.23 1.47 5.26; N 1.67 0.01 6.71; N -0.86 -1.45 6.71; N -0.86 1.47 6.71; Ta -6.73 0.01 2.36; Cu 7.43 -0.03 0.02; N 1.67 -2.91 6.71; N 1.67 2.93 6.71; N -3.39 0.01 6.71; Cu 3.77 -2.19 -6.19; Cu -3.79 -2.18 -6.19; Cu 0.00 4.37 -6.19; N 6.73 0.01 3.84; Cu -5.06 0.00 -6.18; Cu 5.05 0.00 -6.19; N 4.20 -1.45 6.71; N 4.20 1.47 6.71; Ta 0.83 -1.45 8.15; Ta 0.83 1.47 8.15; Ta -1.70 0.01 8.15; Cu -0.02 -1.46 -8.25; Cu 1.26 0.73 -8.25; Cu -1.27 0.74 -8.25; Ta -6.76 0.01 5.26; Cu 2.52 -1.45 -8.25; Cu -0.01 2.92 -8.25; Cu -2.54 -1.45 -8.25; Ta 3.36 0.01 8.15; Ta -1.70 -2.91 8.15; Ta -1.70 2.93 8.15; Cu 2.51 2.92 -8.24; Cu 1.26 -3.64 -8.24; Cu -3.80 0.73 -8.24; Cu 3.79 0.74 -8.25; Ta -4.23 -1.45 8.15; Ta -4.23 1.47 8.15; N 6.73 0.01 6.71; N 1.68 0.01 9.57; N -0.86 -1.46 9.57; N -0.86 1.47 9.57; Cu 5.03 -1.46 -8.24; N 1.67 -2.91 9.57; N 1.67 2.92 9.57; N -3.38 0.01 9.57; Cu 1.23 -0.76 -10.30; Cu -1.29 -0.68 -10.30; Cu 0.03 1.46 -10.30; Cu 6.32 0.72 -8.25; N 4.20 -1.46 9.57; N 4.20 1.47 9.57; Ta -6.76 0.01 8.15; Cu -0.01 -2.92 -10.31; Cu 2.52 1.47 -10.31; Cu -2.54 1.47 -10.31; Cu 3.77 -0.68 -10.30; Cu -2.50 -2.92 -10.30; Cu -1.30 3.62 -10.30; Cu -3.83 -0.76 -10.30; Ta 0.82 -1.43 11.04; Ta 0.82 1.45 11.04; Ta -1.67 0.01 11.04; Ta 3.38 0.01 11.04; Ta -1.71 -2.93 11.04; Cu -5.03 1.46 -10.30; Ta -1.71 2.95 11.04; N 6.73 0.01 9.57; Ta -4.24 -1.43 11.04; Ta -4.24 1.45 11.04; Cu -6.35 -0.69 -10.30; Cu -0.01 0.01 -12.40; Cu 2.34 0.01 -12.37; Cu -1.19 -2.03 -12.37; Cu -1.19 2.05 -12.37; Cu 1.33 -2.33 -12.37; Cu 1.34 2.35 -12.37; Cu -2.71 0.01 -12.37; Ta -6.73 0.01 11.04; Cu 3.87 -2.03 -12.37; Cu 3.86 2.05 -12.37; Cu 5.04 0.01 -12.40; Cu -5.07 0.01 -12.40; Cu 7.40 0.01 -12.37"}, "run_times": ["relaxations with the learned potential PET-MAD, which propose the guest's sites, 3 runs (108 to 147 atoms): 125 to 315 s each on 16 vCPUs (AMD EPYC).", "r²SCAN relaxation, 4 runs (108 to 109 atoms): 95 to 622 s each on 8 vCPUs (AMD EPYC, Intel Xeon).", "r²SCAN single point, with a search for lower electronic states, in the DFT code, 10 runs (108 to 148 atoms): 36 to 220 s each on one H200.", "r²SCAN single point, with a search for lower electronic states, in the DFT code (108 atoms): 709 s on 16 vCPUs (AMD EPYC).", "PBEsol stresses of the perfect crystal, for its lattice, in the DFT code (1 atoms): 4 s on 16 vCPUs (AMD EPYC).", "PBEsol single point, with a search for lower electronic states, in the DFT code, 2 runs (108 to 147 atoms): 389 to 542 s each on 16 vCPUs (AMD EPYC).", "PBEsol single point, with a search for lower electronic states, in the DFT code, 4 runs (108 to 147 atoms): 22 to 85 s each on one H200.", "RPBE stresses of the perfect crystal, for its lattice, in the DFT code (1 atoms): 5 s on 16 vCPUs (AMD EPYC).", "RPBE single point, with a search for lower electronic states, in the DFT code, 2 runs (108 to 147 atoms): 456 to 888 s each on 16 vCPUs (AMD EPYC).", "RPBE single point, with a search for lower electronic states, in the DFT code, 2 runs (108 to 148 atoms): 30 to 52 s each on one H100.", "r²SCAN relaxation, in which at least one calculation stopped for want of memory, 10 runs: 491 to 3,146 s each on 8 vCPUs (AMD EPYC, Intel Xeon).", "r²SCAN relaxation, 11 runs (147 to 148 atoms): 336 to 1,560 s each on 16 vCPUs (AMD EPYC, Intel Xeon).", "r²SCAN relaxation, 4 runs (147 atoms): 19 to 28 s each on one H200.", "RPBE single point, with a search for lower electronic states, in the DFT code, 3 runs (147 atoms): 42 to 99 s each on one H200.", "r²SCAN single point, with a search for lower electronic states, in the DFT code, in which at least one calculation stopped for want of memory (147 atoms): 4,611 s on 16 vCPUs (AMD EPYC).", "r²SCAN single point, with a search for lower electronic states, in the DFT code (148 atoms): 13,131 s on 32 vCPUs (Intel Xeon).", "PBEsol single point, with a search for lower electronic states, in the DFT code (148 atoms): 48 s on one H100."]}